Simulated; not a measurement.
{"material": "amorphous SiO₂/largely crystalline HfO₂ with an oxide layer of In, at 10.9×10¹⁴ cations/cm²", "family": "thinner and thicker dipole layers between amorphous silica and largely crystalline hafnia", "design": {"dopant": "In", "codopant": null, "share": 50, "cations": 12}, "added_cations_1e14_per_cm2": {"In": 10.88}, "method": "Learned potentials made this structure. NEP89 quenched the two films, and PET-MAD relaxed them, and then, with every mass set to 25 u, melted the middle of the stack at 5000 K, held it at 3200 K for 4.5 ps, cooled it to 1400 K in 9 ps and then to 100 K, and relaxed it. r²SCAN at 500 eV (PAW, Γ point, dipole correction) then relaxed it for up to 12 steps, towards 0.12 eV/Å. Atoms tagged 0 stayed where the potentials put them, and those tagged 2 moved as one body. The undoped stacks' and crystalline oxides' values were calculated beforehand in the DFT code, with the same PAW files. A threshold shift is the vacuum step of a blank, which is the same stack with a layer of HfO₂, less this stack's. The blank's layer has as many cations as this one. What HSE06 adds to the blank is taken from a blank with eight. No cell was tested for whether bonds still join the silica to the hafnia.", "check_against_measurements": "At this dose the method failed its check. With La, Al and Y, mean shifts from the blank were 0.37 V off, where predicting no shift gives 0.29, though the three came out in the measured order. From the stack with no layer, which wasn't the check's zero, they were 0.20 V off. The measured values were interpolated or scaled from other doses, and the other elements and quantities are unchecked at this one. No measured shift was compared for In.", "limits": "There is no silicon channel, gate metal or fixed charge, and the layer was put at the interface by hand. The potentials have no explicit long-range electrostatics. PET-MAD's energies favour large dipoles more than r²SCAN's do, so it probably exaggerates differences between layers. The slab's free faces can set its gap. The melt's height is fixed by an assumed volume for each oxide, which the added thickness mostly repeats.", "note": "This is one small glass. Its step scatters from glass to glass by 0.6 to 1.2 V, depending on the layer, so only the mean of many is a prediction. A state's shares are as the DFT code divides it among the atoms, and another division would give other shares.", "zero_of_the_shifts": "The blank only adds HfO₂ to HfO₂, which should shift nothing, yet its vacuum step lies 0.41 ± 0.05 V from that of the stack with no layer, for an unknown cause. So the zero of these shifts is unsure by about that much, and those from the blank were mostly more negative than the measured ones. This layer's mean shift is negative from the blank and positive from the stack with no layer, so the calculation doesn't show which way it moves a threshold.", "threshold_shift_of_all_cells_V": {"mean": -0.212, "standard_error": 0.07, "cells": 126, "mean_from_the_stack_with_no_layer": 0.197}, "r2SCAN": {"vacuum_step_hafnia_less_silica_eV": -2.081, "slab_gap_eV": 2.297, "highest_filled_state_shares": {"O": 0.96, "Si": 0.04, "Hf": 0.0, "In": 0.0}, "lowest_empty_state_shares": {"O": 0.55, "Si": 0.02, "Hf": 0.05, "In": 0.38}, "threshold_shift_V": 0.629, "largest_force_left_eV_per_angstrom": 0.116, "dopants": {"In": {"effective_coordination_number": 4.92, "oxygen_bond_angstrom": 2.134, "share_of_its_oxygens_on_Si": 0.31, "share_of_its_oxygens_on_Hf": 0.58}}, "Si_O_Si_bridges": 42, "oxygens_on_one_Si": 12, "O_O_bonds": 0}, "structure_from_the_learned_potentials": {"cell_angstrom": [10.5, 10.5, 30.0], "elements": "O Si O Si O O Si Si O Si O Si O O O O Si O O O O Si Si O O O Si O O O O O Si O O O O Si O O O O Si O O Si Si Si O O O Si O O Si O O O O O O Si Si O O O O O Si Si Si Si O O O O O Hf O Hf O Hf O O O O Hf O O O Hf O O O Hf Hf O O O O O Hf O O O Hf O O O O O Hf Hf Hf Hf Hf Hf O O Hf O O O O Hf Hf O Hf O O Hf O Hf O O O O Hf Hf Hf O O O O In O O O O O In O O In In In O O In In O In In In O In O O O In O O O O", "tags": "110001111000001110101000011001101010100010010100000011001001111111111100121211121111221212211211111221221222122112122122212212122222111122121211111111111111111111111111111111", "positions_angstrom": [[1.62, 10.061, 13.198], [6.363, 3.21, 14.388], [5.775, 4.204, 5.413], [0.482, 7.724, 6.057], [7.397, 4.171, 7.423], [3.085, 3.499, 9.711], [7.261, 10.224, 11.667], [1.889, 8.839, 12.182], [0.303, 5.245, 19.361], [7.151, 4.893, 5.976], [1.87, 5.605, 8.292], [2.647, 4.184, 8.302], [4.549, 8.046, 6.314], [10.038, 4.964, 7.288], [7.087, 2.541, 9.511], [6.64, 5.605, 10.929], [6.297, 6.731, 9.775], [0.224, 9.252, 5.512], [7.66, 7.565, 9.439], [6.677, 8.81, 7.427], [6.984, 1.685, 14.549], [1.114, 0.074, 5.965], [10.056, 5.0, 5.657], [2.691, 8.866, 8.218], [0.391, 0.531, 7.333], [8.976, 3.511, 11.02], [10.405, 4.212, 10.665], [0.072, 7.45, 7.632], [1.223, 1.496, 5.184], [10.203, 5.576, 9.764], [0.688, 3.009, 9.904], [8.544, 4.627, 5.152], [2.609, 9.864, 9.529], [0.797, 4.043, 5.176], [2.46, 1.981, 11.815], [3.434, 2.932, 5.468], [7.115, 9.963, 10.051], [5.918, 7.465, 6.946], [4.088, 4.281, 7.567], [10.306, 6.548, 5.174], [3.486, 8.457, 12.318], [8.363, 1.619, 7.518], [0.286, 5.98, 8.313], [6.208, 6.77, 13.376], [2.669, 10.062, 6.018], [6.423, 7.426, 14.854], [9.507, 0.617, 8.14], [7.537, 9.067, 8.773], [5.611, 6.534, 8.238], [2.092, 7.518, 6.005], [8.942, 9.605, 8.245], [4.738, 3.371, 6.37], [7.693, 1.297, 11.729], [9.429, 1.164, 9.702], [7.131, 2.637, 7.908], [1.788, 3.089, 7.43], [1.82, 4.0, 14.625], [5.706, 2.26, 7.141], [6.842, 6.506, 6.008], [8.678, 6.256, 12.573], [4.086, 9.919, 10.185], [8.336, 2.125, 10.476], [4.683, 8.96, 11.334], [5.266, 7.678, 10.579], [0.843, 4.509, 11.898], [1.602, 9.149, 10.611], [5.756, 9.84, 12.185], [2.193, 0.923, 9.389], [2.118, 2.308, 10.291], [7.175, 5.69, 12.512], [1.808, 2.898, 5.792], [3.081, 8.616, 6.652], [1.984, 0.296, 21.193], [1.982, 9.061, 24.844], [8.901, 0.339, 21.175], [5.483, 9.058, 24.839], [5.17, 1.201, 16.835], [0.244, 6.846, 20.7], [8.792, 0.979, 16.487], [3.734, 2.661, 24.406], [3.935, 3.07, 18.96], [3.676, 1.657, 20.688], [7.143, 0.429, 19.022], [6.694, 3.763, 15.969], [3.736, 4.131, 23.015], [7.235, 4.129, 23.024], [5.541, 4.266, 19.621], [1.992, 6.618, 24.788], [3.353, 8.156, 19.049], [0.232, 4.134, 23.027], [7.232, 2.656, 24.41], [9.027, 7.964, 21.054], [5.449, 0.278, 21.077], [8.982, 6.617, 24.795], [3.706, 6.965, 20.738], [0.082, 1.726, 20.736], [3.041, 0.863, 15.097], [7.134, 3.054, 18.964], [1.95, 8.07, 21.11], [1.986, 3.809, 24.836], [7.237, 1.404, 22.824], [5.59, 9.513, 19.248], [3.741, 6.659, 22.829], [0.225, 1.408, 22.829], [9.246, 4.625, 17.266], [5.486, 5.248, 23.312], [0.23, 9.379, 23.03], [7.236, 6.657, 22.833], [7.159, 5.585, 18.97], [3.731, 9.379, 23.023], [8.981, 3.808, 24.843], [8.962, 4.28, 19.395], [2.239, 4.464, 19.149], [3.734, 7.91, 24.416], [1.878, 9.458, 19.602], [0.232, 7.912, 24.423], [8.983, 5.249, 23.319], [3.04, 8.504, 15.582], [5.484, 1.365, 24.776], [7.233, 7.909, 24.42], [3.732, 1.404, 22.824], [0.194, 0.253, 19.281], [7.235, 9.376, 23.025], [5.484, 6.615, 24.789], [1.568, 9.747, 15.158], [0.231, 2.661, 24.414], [5.464, 2.81, 20.996], [5.484, 10.493, 23.306], [0.235, 6.66, 22.838], [8.981, 9.06, 24.848], [1.981, 10.496, 23.312], [5.48, 3.807, 24.836], [7.278, 6.964, 20.678], [5.451, 8.052, 20.727], [9.982, 2.625, 18.963], [8.888, 5.519, 21.077], [1.981, 1.369, 24.78], [8.981, 10.496, 23.313], [7.208, 1.635, 20.711], [1.986, 5.25, 23.313], [4.042, 5.619, 19.177], [8.979, 1.366, 24.787], [0.302, 8.196, 19.147], [5.599, 5.528, 21.195], [2.954, 2.497, 13.685], [1.878, 2.772, 20.469], [3.567, 0.349, 19.128], [7.056, 4.254, 13.322], [6.36, 9.076, 14.844], [4.8, 3.172, 14.117], [7.484, 5.571, 16.719], [8.298, 9.512, 12.731], [10.037, 9.387, 14.966], [9.494, 7.642, 13.834], [1.285, 5.619, 13.422], [3.772, 7.209, 17.144], [2.161, 5.499, 21.046], [7.323, 8.339, 19.114], [0.714, 4.827, 16.349], [3.225, 1.662, 17.307], [1.585, 0.101, 17.049], [9.015, 9.446, 19.538], [7.06, 1.939, 17.114], [4.719, 10.03, 15.638], [1.605, 3.024, 17.432], [0.06, 1.446, 17.427], [0.98, 7.598, 12.725], [8.846, 2.893, 21.032], [0.233, 6.341, 15.022], [8.255, 0.037, 14.605], [5.098, 8.962, 17.413], [2.296, 5.688, 17.413], [5.558, 6.618, 16.021], [7.955, 7.091, 15.354]]}, "structure_after_r2SCAN": {"cell_angstrom": [10.5, 10.5, 30.0], "elements": "O Si O Si O O Si Si O Si O Si O O O O Si O O O O Si Si O O O Si O O O O O Si O O O O Si O O O O Si O O Si Si Si O O O Si O O Si O O O O O O Si Si O O O O O Si Si Si Si O O O O O Hf O Hf O Hf O O O O Hf O O O Hf O O O Hf Hf O O O O O Hf O O O Hf O O O O O Hf Hf Hf Hf Hf Hf O O Hf O O O O Hf Hf O Hf O O Hf O Hf O O O O Hf Hf Hf O O O O In O O O O O In O O In In In O O In In O In In In O In O O O In O O O O", "tags": "110001111000001110101000011001101010100010010100000011001001111111111100121211121111221212211211111221221222122112122122212212122222111122121211111111111111111111111111111111", "positions_angstrom": [[1.34, 10.161, 13.06], [5.998, 3.29, 14.22], [5.775, 4.204, 5.413], [0.482, 7.724, 6.057], [7.397, 4.171, 7.423], [3.053, 3.51, 9.721], [7.131, 10.275, 11.571], [1.71, 8.964, 12.056], [-0.156, 5.482, 19.103], [7.151, 4.893, 5.976], [1.87, 5.605, 8.292], [2.647, 4.184, 8.302], [4.549, 8.046, 6.314], [10.038, 4.964, 7.288], [7.082, 2.549, 9.51], [6.449, 5.611, 10.856], [6.199, 6.794, 9.766], [0.224, 9.252, 5.512], [7.597, 7.606, 9.512], [6.677, 8.81, 7.427], [6.585, 1.755, 14.396], [1.114, 0.074, 5.965], [10.056, 5.0, 5.657], [2.691, 8.866, 8.218], [0.391, 0.531, 7.333], [8.968, 3.516, 11.031], [10.375, 4.238, 10.635], [0.072, 7.45, 7.632], [1.223, 1.496, 5.184], [10.181, 5.621, 9.771], [0.632, 3.074, 9.804], [8.544, 4.627, 5.152], [2.54, 9.942, 9.438], [0.797, 4.043, 5.176], [2.281, 1.895, 11.701], [3.434, 2.932, 5.468], [7.041, 10.037, 9.965], [5.918, 7.465, 6.946], [4.088, 4.281, 7.567], [10.306, 6.548, 5.174], [3.315, 8.606, 12.242], [8.363, 1.619, 7.518], [0.286, 5.98, 8.313], [5.958, 6.86, 13.206], [2.669, 10.062, 6.018], [6.101, 7.583, 14.661], [9.507, 0.617, 8.14], [7.537, 9.067, 8.773], [5.611, 6.534, 8.238], [2.092, 7.518, 6.005], [8.942, 9.605, 8.245], [4.738, 3.371, 6.37], [7.669, 1.308, 11.716], [9.426, 1.166, 9.709], [7.131, 2.637, 7.908], [1.788, 3.089, 7.43], [1.576, 4.215, 14.546], [5.706, 2.26, 7.141], [6.842, 6.506, 6.008], [8.459, 6.269, 12.504], [3.995, 10.032, 10.123], [8.333, 2.135, 10.468], [4.546, 9.053, 11.265], [5.152, 7.766, 10.534], [0.835, 4.492, 11.879], [1.479, 9.278, 10.486], [5.619, 9.959, 12.084], [2.143, 0.99, 9.229], [2.034, 2.318, 10.187], [6.948, 5.739, 12.426], [1.808, 2.898, 5.792], [3.081, 8.616, 6.652], [1.528, 0.561, 20.904], [1.506, 9.348, 24.561], [8.421, 0.601, 20.893], [5.006, 9.346, 24.557], [4.76, 1.355, 16.644], [-0.234, 7.125, 20.409], [8.39, 1.089, 16.319], [3.257, 2.948, 24.123], [3.479, 3.329, 18.699], [3.218, 1.916, 20.42], [6.683, 0.677, 18.76], [6.28, 3.869, 15.792], [3.259, 4.418, 22.732], [6.759, 4.417, 22.741], [5.087, 4.523, 19.357], [1.515, 6.905, 24.506], [2.885, 8.404, 18.763], [-0.244, 4.421, 22.744], [6.756, 2.944, 24.128], [8.56, 8.239, 20.771], [4.992, 0.558, 20.808], [8.506, 6.904, 24.512], [3.235, 7.24, 20.459], [-0.378, 1.985, 20.468], [2.626, 1.063, 14.941], [6.681, 3.295, 18.731], [1.468, 8.34, 20.814], [1.51, 4.097, 24.553], [6.76, 1.692, 22.542], [5.109, 9.77, 18.978], [3.265, 6.946, 22.547], [-0.251, 1.695, 22.546], [8.824, 4.799, 17.012], [5.009, 5.535, 23.029], [-0.246, 9.666, 22.747], [6.759, 6.944, 22.55], [6.723, 5.826, 18.71], [3.255, 9.666, 22.74], [8.504, 4.095, 24.561], [8.513, 4.523, 19.14], [1.788, 4.715, 18.901], [3.258, 8.197, 24.134], [1.414, 9.722, 19.287], [-0.244, 8.2, 24.141], [8.506, 5.536, 23.037], [2.649, 8.642, 15.376], [5.008, 1.652, 24.493], [6.757, 8.196, 24.137], [3.255, 1.691, 22.541], [-0.273, 0.496, 19.039], [6.759, 9.664, 22.743], [5.008, 6.902, 24.507], [1.204, 9.907, 15.014], [-0.245, 2.948, 24.131], [4.999, 3.087, 20.741], [5.008, 10.78, 23.024], [-0.241, 6.947, 22.555], [8.504, 9.347, 24.565], [1.505, 10.783, 23.03], [5.004, 4.094, 24.554], [6.812, 7.231, 20.399], [4.975, 8.33, 20.453], [9.468, 2.824, 18.696], [8.423, 5.795, 20.803], [1.505, 1.656, 24.498], [8.505, 10.784, 23.031], [6.752, 1.906, 20.451], [1.51, 5.537, 23.031], [3.612, 5.894, 18.893], [8.503, 1.653, 24.504], [-0.176, 8.445, 18.843], [5.127, 5.805, 20.918], [2.567, 2.703, 13.5], [1.41, 3.031, 20.203], [3.151, 0.594, 18.874], [6.794, 4.309, 13.216], [6.007, 9.229, 14.666], [4.454, 3.306, 13.872], [7.055, 5.708, 16.472], [8.09, 9.486, 12.644], [9.707, 9.532, 14.84], [9.204, 7.793, 13.646], [1.1, 5.822, 13.297], [3.391, 7.359, 16.928], [1.718, 5.766, 20.759], [6.852, 8.595, 18.85], [0.281, 5.001, 16.139], [2.819, 1.885, 17.056], [1.199, 0.256, 16.92], [8.542, 9.711, 19.235], [6.659, 2.079, 16.935], [4.34, 10.209, 15.408], [1.159, 3.213, 17.212], [-0.342, 1.652, 17.192], [0.778, 7.712, 12.527], [8.4, 3.17, 20.795], [-0.067, 6.534, 14.824], [7.876, 0.106, 14.484], [4.685, 9.126, 17.165], [1.85, 5.894, 17.181], [5.191, 6.773, 15.79], [7.625, 7.277, 15.19]]}, "run_times": ["melt and quench of 2 cells with the learned potential PET-MAD, 64 runs (174 atoms): 3,226 to 5,689 s each on 4 vCPUs (AMD EPYC, Intel Xeon).", "r²SCAN relaxation, 127 runs (174 atoms): 132 to 1,174 s each on 16 vCPUs (AMD EPYC, Intel Xeon).", "HSE06 single point, 4 runs (174 atoms): 539 to 1,012 s each on 16 vCPUs (AMD EPYC, Intel Xeon)."]}